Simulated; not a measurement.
{"formula": "Nb4Fe2C", "space_group": "Fd-3m", "property": "relaxed structure and formation energy", "method": {"name": "r²SCAN", "program": "dft", "known_error": "On magnetic metals in our tests, it missed measured formation enthalpies by 0.08 eV per atom and volumes by 2% on average. Its competing phases and elements may have used any of our builds. Put on one zero, their energies agreed within 0.13 meV per atom in nine of ten, but about one magnetic run in fifty ended in another state."}, "notes": ["A learned potential took the relaxation's first steps, and DFT finished it. No distortion of lower symmetry was looked for, except any that an order of spins or orbitals brings, so the crystal may be unstable against one.", "The hull is built from a list of measured and predicted phases of these elements, in the same method. Most of those were relaxed by a learned potential and then loosely by DFT, which in a few left the potential's cell as it was.", "In our tests the cohesive energies of 22 transition metals missed by 0.4 eV per atom on average, and a compound carries its elements' errors in proportion.", "The states at the Fermi level are averaged over about 0.1 eV.", "A label such as Nb1 counts that element's sites, in the structure's order.", "Our list of phases has no other structure of this formula, so none was compared.", "r²SCAN puts the magnetic metals Cr, Fe and Co too low in energy beside many of their compounds, so one that has been made can seem unstable, most of all where that element is among its competing phases. In our tests, the formation energies of CoSb, Co₂P, Zr₂Co, HfCo₂, FeGe, FeSi and Cr₃Si lay about 0.1 to 0.2 eV per atom above measured ones, but those of Pt's alloys with Cr or Fe (CrPt₃, FePt, FePt₃ and Fe₃Pt) lay about as far below.", "r²SCAN can give a metal moments that are too large, or that the real one lacks, and can choose the wrong order."], "caution": "Some of these results are doubtful; see the notes after them.", "structure": {"origin_choice": 2, "cell": {"a": 11.762}, "sites": [["Nb", "16c", 0, 0, 0], ["Nb", "48f", 0.4402, 0.125, 0.125], ["Fe", "32e", 0.2068, 0.2068, 0.2068], ["C", "16d", 0.5, 0.5, 0.5]], "relaxed_in": "r²SCAN", "before_relaxation": {"source": "a guess, made by putting other elements into another crystal's structure, and relaxing or resizing it with learned potentials", "space_group": "Fd-3m", "origin_choice": 2, "cell": {"a": 11.825}, "sites": [["Nb", "16c", 0, 0, 0], ["Nb", "48f", 0.4394, 0.125, 0.125], ["Fe", "32e", 0.2072, 0.2072, 0.2072], ["C", "16d", 0.5, 0.5, 0.5]]}}, "values": {"formation_energy_eV_per_atom": -0.238, "energy_above_hull_meV_per_atom": 33, "cohesive_energy_eV_per_atom": 6.33, "band_gap_eV": 0.0, "states_at_fermi_level_per_eV_per_atom": 0.63, "unenhanced_sommerfeld_coefficient_mJ_per_K2_per_mol_of_atoms": 1.48, "density_g_per_cm3": 8.09, "volume_Å3_per_atom": 14.53, "magnetic_order": "antiferromagnetic", "kind_of_order_is_decided_in_this_method": true, "net_moment_μB_per_formula_unit": 0.0, "dimensions_of_bonding": 3, "is_polar": false, "nearest_neighbours_Å": {"Nb–C": 2.19, "Nb–Fe": 2.54}, "neighbours": {"Nb1": "6 Fe at 2.54 Å and 6 Nb at 3.05 Å [icosahedron]", "Nb2": "2 C at 2.19 Å (143° apart), 4 Fe (2 at 2.81 and 2 at 3.06 Å) and 10 Nb (2 at 3.05, 4 at 3.07 and 4 at 3.13 Å)", "Fe": "9 Nb (3 at 2.54, 3 at 2.81 and 3 at 3.06 Å) and 3 Fe at 2.72 Å", "C": "6 Nb at 2.19 Å [CNb₆ octahedron]"}, "lowest_mixture_of_other_formulas": [{"formula": "Nb6Fe7", "space_group": "R-3m", "share_of_atoms": 0.531, "formation_energy_eV_per_atom": -0.033, "structure_is_from": "the Materials Project"}, {"formula": "Nb2C", "space_group": "Pnma", "share_of_atoms": 0.429, "formation_energy_eV_per_atom": -0.591, "structure_is_from": "the Materials Project"}, {"formula": "Nb", "share_of_atoms": 0.041}], "energy_above_that_mixture_meV_per_atom": 33}, "notes_on_the_results": {"notes": ["The formation energy is relative to bcc Nb, ferromagnetic bcc Fe and graphite.", "The relaxed crystal is itself among the listed phases, one built by analogy with a form of Nb₄Ni₂C.", "In its magnetic order, a distortion strains the crystal by up to 0.3% and shifts atoms by up to 0.02 Å, which is averaged out in the structure that is given."]}, "run_times": {"relaxation_and_ground_state": ["The learned potential PET-OMat, first guess at the structure, which DFT may not use (28 atoms): 13 s on 4 vCPUs (AMD EPYC).", "r²SCAN single point, 2 runs (28 atoms): 24 s (5×5×5 k-mesh, light settings) and 31 s (3×3×3 k-mesh, spin-polarised) on 4 vCPUs (Intel Xeon).", "r²SCAN single point, 17 runs (spin-polarised): from 16 s (28 atoms, 5×5×5 k-mesh, light settings) to 5.2 min (112 atoms, 32 k-points, light settings) on 16 vCPUs (Intel Xeon), summing to 22 min.", "r²SCAN relaxation, 4 runs (spin-polarised): from 43 s (28 atoms, 5×5×5 k-mesh, 5 steps) to 4.0 min (56 atoms, 64 k-points, 6 steps) on 16 vCPUs (Intel Xeon), summing to 6.9 min.", "r²SCAN single point (28 atoms, 5×5×5 k-mesh, spin-polarised, light settings): 47 s on 16 vCPUs (Intel Xeon).", "r²SCAN single point with band energies (56 atoms, 108 k-points, bands at 35 k-points, spin-polarised): 4.0 min on 16 vCPUs (Intel Xeon).", "Together these used 9.0 vCPU-hours."]}}